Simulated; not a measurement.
{"formula": "CsLiSnCl4", "space_group": "P2_1/m", "property": "Mössbauer parameters", "of": {"nucleus": "119Sn"}, "method": {"name": "r²SCAN+rVV10", "program": "dft", "known_error": "In our tests its isomer shifts missed 27 measured ones by 0.12 mm/s on average, and its splittings were typically a quarter off, and too large for tin(II)."}, "notes": ["The parameters are for atoms at rest. Velocities are for the γ ray of 23.87 keV. The splitting has the sign of eQVzz, for the excited level's tabulated quadrupole moment Q of −132 mb (Stone, IAEA, INDC(NDS)-0833, 2021).", "The isomer shift is against CaSnO₃ or SnO₂, from the density at the nucleus by a straight line that is fitted to the measured shifts of 27 sites. How well it ranks similar crystals hasn't been tested.", "Spin–orbit coupling is left out, which can move the gradients at and beside Sn. In our tests it moved some heavy elements' by next to nothing, and Bi's in Bi₂Se₃ by over half.", "The remaining notes are on the crystal's structure and ground state.", "The gap of a halide in r²SCAN+rVV10 is typically 25 to 35% too narrow, by our tests."], "caution": "The crystal's structure or ground state is in some doubt; see the notes after the results.", "structure": {"cell": {"a": 6, "b": 7.147, "c": 10.249, "beta": 115.61}, "sites": [["Cs", "2e", 0.1826, 0.25, 0.4278], ["Li", "2e", 0.7034, 0.25, 0.802], ["Sn", "2e", 0.3452, 0.25, 1.0281], ["Cl", "2e", 0.8462, 0.25, 0.6341], ["Cl", "2e", 0.9339, 0.25, 0.0569], ["Cl", "4f", 0.55, 0.0144, 0.2329]], "relaxed_in": "r²SCAN+rVV10", "starting_structure": "a calculated one from the Alexandria database"}, "values": {"sites": {"Sn": {"isomer_shift_mm_per_s": 3.76, "quadrupole_splitting_mm_per_s": 1.14, "Vzz_1e21_V_per_m2": -13.8, "asymmetry": 0.02, "Vzz_axis": "at 47° to its shortest bond (to Cl)"}}}, "ground_state": {"method": "r²SCAN+rVV10", "program": "dft", "energy_above_hull_meV_per_atom": 45, "magnetic_order": "none"}, "notes_on_the_results": {"notes": ["By Löwdin's projections, Sn's valence shell holds 1.86 s and 1.41 p electrons, of which the p orbital along the axis of Vzz holds 0.58 electrons, and the two across it 0.42 each on average. These counts move charge from anions to cations, so they compare only between sites with like neighbours, and to about 0.03 electron. In our tests an imbalance of under 0.2 electron followed the gradient poorly. In a few test crystals an s electron was worth about +3.6 mm/s of shift, and a p electron −0.4.", "The remaining notes are on the crystal's structure and ground state.", "The crystal's relaxation moved far from the starting structure."]}, "run_times": {"this_property": ["r²SCAN+rVV10 single point with electric field gradients (14 atoms, 96 k-points): 10 s on 16 vCPUs (Intel Xeon).", "r²SCAN+rVV10 single point (14 atoms, 96 k-points): 12 s on 16 vCPUs (Intel Xeon).", "Together these used 5.9 vCPU-minutes."]}}